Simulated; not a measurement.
{"formula": "BiHg4Se2Cl5", "space_group": "P2_1/c", "property": "spin–orbit splittings at the band edges", "method": {"name": "r²SCAN with spin–orbit coupling", "program": "dft", "known_error": "In our tests on 11 semiconductors with no atom heavier than tellurium, r²SCAN's split-off energies were typically 5% under the measured ones (in Carrier and Wei, arXiv:cond-mat/0403409), while its gaps are usually too narrow, and its spin splittings have had only one test against measurement (Sakano et al., arXiv:1205.3005)."}, "notes": ["The bands, and so the gap, were made self-consistent with spin–orbit coupling, with no atom moved.", "The crystal has an inversion, which with time reversal keeps every level twofold, so no band's spins are split.", "Coordinates of k are in the reciprocal axes of the conventional cell.", "The remaining notes are on the crystal's structure and ground state.", "Without spin–orbit coupling, the gap in r²SCAN+rVV10 of a compound of Pb, Bi or Po can be far wider than the real one, as it is in PbTe and Bi₂Te₃.", "With spin–orbit coupling a gap in r²SCAN+rVV10 is usually too narrow, so it needn't be nearer the real one than the gap without."], "caution": "The crystal's structure or ground state is in some doubt; see the notes after the results.", "structure": {"cell": {"a": 9.501, "b": 10.286, "c": 16.526, "beta": 121.13}, "sites": [["Bi", "4e", 0.0163, -0.0001, 0.2621], ["Hg", "4e", 0.1414, 0.2493, 0.5471], ["Hg", "4e", 0.1753, 0.7508, 0.0517], ["Hg", "4e", 0.4742, 0.2378, 0.4866], ["Hg", "4e", 0.4908, 0.0083, 0.1475], ["Se", "4e", 0.458, 0.2514, 0.132], ["Se", "4e", 0.4924, 0.7364, 0.6525], ["Cl", "4e", 0.073, 0.2495, 0.3075], ["Cl", "4e", 0.1933, 0.5021, 0.1689], ["Cl", "4e", 0.2088, 0.006, 0.1893], ["Cl", "4e", 0.2431, 0.5485, 0.4133], ["Cl", "4e", 0.2678, 0.529, 0.9435]], "relaxed_in": "r²SCAN+rVV10", "starting_structure": "a calculated one from the Materials Project"}, "values": {"r²SCAN_gap_without_the_coupling_eV": 2.58, "r²SCAN_gap_with_the_coupling_eV": 2.16, "valence_top_at": "near k = (0, 0.17, 0)", "conduction_bottom_at": "zone-boundary point k = (0.5, 0, 0)", "valence_spin_splitting_meV": 0, "valence_spin_splitting_coefficient_α_eV_Å": 0, "conduction_spin_splitting_meV": 0, "conduction_spin_splitting_coefficient_α_eV_Å": 0}, "measured": ["Measured: band gap 2.53 eV (powder, diffuse reflectance)."], "ground_state": {"method": "r²SCAN+rVV10", "program": "dft", "energy_above_hull_meV_per_atom": 0, "magnetic_order": "none"}, "notes_on_the_results": {"notes": ["Without the coupling, neither edge is a threefold level that lies clear of the other bands, so no split-off energy is given.", "The remaining notes are on the crystal's structure and ground state.", "The ground state's band edges weren't searched for again with spin–orbit coupling, so its gap with that may be too wide."]}, "run_times": {"this_property": ["r²SCAN single point, 2 runs (48 atoms): 11 s (8 k-points) and 23 s (36 k-points) on 16 vCPUs (AMD EPYC).", "r²SCAN single point with band energies, 2 runs (48 atoms, 8 k-points): 25 s (bands at 22 k-points) and 36 s (bands at 29 k-points) on 16 vCPUs (AMD EPYC).", "r²SCAN+SOC single point with band energies (48 atoms, 8 k-points, with a search for the band edges over many further k-points): 78 s on 16 vCPUs (AMD EPYC).", "Together these used 46 vCPU-minutes."]}}